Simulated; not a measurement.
{"formula": "LaPtAl4Ge2", "space_group": "R-3m", "property": "relaxed structure and formation energy", "method": {"name": "r²SCAN", "program": "dft", "known_error": "On alloys and other crystals with few anions or none in our tests, it missed measured formation enthalpies by 0.05 eV per atom and volumes by 1.5% on average. Its competing phases and elements may have used one too. Put on one zero, their energies agreed within 0.13 meV per atom in nine of ten, but about one magnetic run in fifty ended in another state."}, "notes": ["A learned potential took the relaxation's first steps, and DFT finished it. No distortion of lower symmetry was looked for, except any that an order of spins or orbitals brings, so the crystal may be unstable against one.", "The values with spin–orbit coupling rest on a further run, with no atom moved. All the others leave it out.", "The hull is built from a list of measured and predicted phases of these elements, in the same method. Most of those were relaxed by a learned potential and then loosely by DFT, which in a few left the potential's cell as it was.", "In our tests the cohesive energies of 22 transition metals missed by 0.4 eV per atom on average, and a compound carries its elements' errors in proportion.", "The states at the Fermi level are averaged over about 0.1 eV.", "A label such as Al1 counts that element's sites, in the structure's order.", "The formation energy is relative to double hcp La, fcc Pt, fcc Al and diamond Ge.", "Our list of phases has no other structure of this formula, so none was compared."], "structure": {"cell": {"a": 4.201, "c": 32.155}, "sites": [["La", "3a", 0, 0, 0], ["Pt", "3b", 0, 0, 0.5], ["Al", "6c", 0, 0, 0.19], ["Al", "6c", 0, 0, 0.4217], ["Ge", "6c", 0, 0, 0.2738]], "relaxed_in": "r²SCAN", "before_relaxation": {"source": "a guess, made by putting other elements into another crystal's structure, and relaxing or resizing it with learned potentials", "space_group": "R-3m", "cell": {"a": 4.216, "c": 31.921}, "sites": [["La", "3a", 0, 0, 0], ["Pt", "3b", 0, 0, 0.5], ["Al", "6c", 0, 0, 0.1903], ["Al", "6c", 0, 0, 0.4205], ["Ge", "6c", 0, 0, 0.2735]]}}, "values": {"formation_energy_eV_per_atom": -0.771, "energy_above_hull_meV_per_atom": 0, "cohesive_energy_eV_per_atom": 4.74, "band_gap_eV": 0.0, "states_at_fermi_level_per_eV_per_atom": 0.18, "unenhanced_sommerfeld_coefficient_mJ_per_K2_per_mol_of_atoms": 0.44, "density_g_per_cm3": 5.95, "volume_Å3_per_atom": 20.48, "magnetic_order": "none", "formation_energy_with_spin_orbit_eV_per_atom": -0.773, "band_gap_with_spin_orbit_eV": 0.0, "states_at_fermi_level_with_spin_orbit_per_eV_per_atom": 0.19, "dimensions_of_bonding": 3, "is_polar": false, "nearest_neighbours_Å": {"Pt–Al": 2.52, "Al–Ge": 2.6, "La–Ge": 3.09}, "neighbours": {"La": "6 Ge at 3.09 Å [octahedron, angles 86 to 94°]", "Pt": "8 Al (2 at 2.52 and 6 at 2.54 Å) [cube]", "Al1": "3 Pt at 2.54 Å, 1 Ge at 2.69 Å and 6 Al (3 at 2.85 and 3 at 3.00 Å)", "Al2": "1 Pt at 2.52 Å, 3 Ge at 2.60 Å and 3 Al at 3.00 Å", "Ge": "4 Al (3 at 2.60 and 1 at 2.69 Å) and 3 La at 3.09 Å"}, "shortest_distances_of_other_pairs_Å": {"La–Al": 3.74}, "lowest_mixture_of_other_formulas": [{"formula": "LaAl2Ge2", "space_group": "P-3m1", "share_of_atoms": 0.625, "formation_energy_eV_per_atom": -0.549, "structure_is_from": "the Materials Project"}, {"formula": "PtAl2", "space_group": "Fm-3m", "share_of_atoms": 0.375, "formation_energy_eV_per_atom": -0.966, "structure_is_from": "the Materials Project"}], "energy_above_that_mixture_meV_per_atom": -66}, "notes_on_the_results": {"notes": ["The relaxed crystal is itself among the listed phases, one built by analogy with a form of CePtAl₄Ge₂.", "No moments survive from a start with parallel spins."]}, "run_times": {"relaxation_and_ground_state": ["The learned potential PET-MAD, first guess at the structure, which DFT may not use (8 atoms): 10 s on 4 vCPUs (Intel Xeon).", "r²SCAN single point, 4 runs (8 atoms): from 8 s (242 k-points, light settings) to 13 s (675 k-points) on 4 vCPUs (AMD EPYC), summing to 42 s.", "r²SCAN relaxation (8 atoms, 338 k-points, 6 steps): 10 s on 16 vCPUs (AMD EPYC).", "r²SCAN single point with band energies (8 atoms, 338 k-points, bands at 144 k-points): 9 s on 16 vCPUs (AMD EPYC).", "r²SCAN single point with density of states (8 atoms, 121 k-points, 968-point k-mesh for the density of states): 12 s on 4 vCPUs (AMD EPYC).", "r²SCAN+SOC single point with density of states (8 atoms, 121 k-points, 968-point k-mesh for the density of states): 14 s on 16 vCPUs (AMD EPYC).", "Together these used 13 vCPU-minutes."]}}